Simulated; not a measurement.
{"formula": "In2Se", "space_group": "P-3m1", "property": "relaxed structure and formation energy", "method": {"name": "r²SCAN+rVV10", "program": "dft", "known_error": "On compounds with a large volume per atom in our tests, it missed measured formation enthalpies by 0.06 eV per atom and volumes by 1.7% on average. Its competing phases and elements may have used any of our builds. Put on one zero, their energies agreed within 0.13 meV per atom in nine of ten, but about one magnetic run in fifty ended in another state."}, "notes": ["A learned potential took the relaxation's first steps, and DFT finished it. No distortion of lower symmetry was looked for, except any that an order of spins or orbitals brings, so the crystal may be unstable against one.", "The hull is built from a list of measured and predicted phases of these elements, in the same method. Most of those were relaxed by a learned potential and then loosely by DFT, which in a few left the potential's cell as it was.", "The states at the Fermi level are averaged over about 0.1 eV.", "The formation energy is relative to fcc In and trigonal Se."], "structure": {"cell": {"a": 4.099, "c": 5.496}, "sites": [["In", "2d", "1/3", "2/3", 0.3137], ["Se", "1a", 0, 0, 0]], "relaxed_in": "r²SCAN+rVV10", "before_relaxation": {"source": "a calculated one from the Alexandria database", "space_group": "P-3m1", "cell": {"a": 4.251, "c": 5.522}, "sites": [["In", "2d", "1/3", "2/3", 0.3059], ["Se", "1a", 0, 0, 0]]}}, "values": {"formation_energy_eV_per_atom": -0.388, "energy_above_hull_meV_per_atom": 49, "cohesive_energy_eV_per_atom": 3.05, "band_gap_eV": 0.0, "states_at_fermi_level_per_eV_per_atom": 0.29, "unenhanced_sommerfeld_coefficient_mJ_per_K2_per_mol_of_atoms": 0.69, "density_g_per_cm3": 6.41, "volume_Å3_per_atom": 26.66, "magnetic_order": "none", "dimensions_of_bonding": 3, "is_polar": false, "nearest_neighbours_Å": {"In–Se": 2.93}, "neighbours": {"In": "3 Se at 2.93 Å and 3 In at 3.13 Å", "Se": "6 In at 2.93 Å [SeIn₆ octahedron]"}, "lowest_mixture_of_other_formulas": [{"formula": "InSe", "space_group": "R3m", "share_of_atoms": 0.667, "formation_energy_eV_per_atom": -0.654, "structure_is_from": "the Materials Project"}, {"formula": "In", "share_of_atoms": 0.333}], "energy_above_that_mixture_meV_per_atom": 49}, "measured": ["Measured on In2Se (phase not stated): density 6.17 g/cm³."], "notes_on_the_results": {"notes": ["Through its 3 Se, In shares edges with 3 In, and corners with 9 In (In–Se–In 89 to 180°).", "Learned potentials relaxed some other structures of this formula and put them higher, and DFT didn't calculate them. The nearest is in space group Pnnm, and is estimated to lie about 70 meV per atom higher.", "The relaxed crystal is itself among the listed phases, one from Alexandria.", "No moments survive from a start with parallel spins."]}, "run_times": {"relaxation_and_ground_state": ["The learned potential PET-MAD, first guess at the structure, which DFT may not use (3 atoms): 10 s on 4 vCPUs (Intel Xeon).", "r²SCAN+rVV10 single point, 3 runs (3 atoms): from 4 s (525 k-points, light settings) to 9 s (525 k-points, spin-polarised, light settings) on 4 vCPUs, summing to 18 s.", "r²SCAN+rVV10 relaxation, 2 runs (3 atoms): 12 s (525 k-points, 7 steps) and 37 s (3,072 k-points, 8 steps) on 4 vCPUs (Intel Xeon 6975P-C).", "r²SCAN+rVV10 single point with band energies (3 atoms, 700 k-points, bands at 325 k-points): 8 s on 4 vCPUs (Intel Xeon 6975P-C).", "Together these used 5.7 vCPU-minutes."]}}